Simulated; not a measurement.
{"formula": "EuAuCd", "space_group": "Pnma", "property": "magnetic moments under pressure", "method": {"name": "r²SCAN, from cells of slightly less and more volume with the shape and atoms relaxed, at 0 K", "program": "dft", "known_error": "In our tests of r²SCAN on three strongly magnetic metals, the net moment's fall with pressure was within 12% of the measured one in two of them, but three times too small in YFe₂, and in 29 crystals whose d ln m/d ln V was 1 or more, another meta-GGA found no magnetic order in half, and typically differed by a factor of two in the rest."}, "notes": ["The values leave out spin–orbit coupling.", "The remaining notes are on the crystal's structure and ground state.", "r²SCAN puts Eu's filled 4f levels too high, which narrows the gap of a compound of divalent Eu or closes it, and its volume can be 5% too small.", "r²SCAN can choose the wrong magnetic order in a metal."], "caution": "The crystal's structure or ground state is in some doubt; see the notes after the results.", "values": {"log_moment_slope_with_log_volume": 0.03, "hydrostatic_bulk_modulus_GPa": 58.1}, "structure": {"cell": {"a": 7.513, "b": 4.481, "c": 8.839}, "sites": [["Eu", "4c", 0.0408, 0.25, 0.1832], ["Au", "4c", 0.2554, 0.25, 0.8741], ["Cd", "4c", 0.1425, 0.25, 0.5604]], "relaxed_in": "r²SCAN", "starting_structure": "a measured one from the Crystallography Open Database"}, "ground_state": {"method": "r²SCAN", "program": "dft", "energy_above_hull_meV_per_atom": 0, "magnetic_order": "antiferromagnetic"}, "notes_on_the_results": {"notes": ["With 2% less and more volume (steps of 0.02 in ln V), and the shape and atoms relaxed, in the same magnetic order, the pressure changes by +1.22 and −1.10 GPa, which is a bulk modulus of 58.1 GPa. Each 1% of volume changes a by 0.44%, b by 0.25% and c by 0.32%.", "The integral of the spin density's size, which is 2.39 μB per atom, changes by −0.06% when squeezed and by +0.06% when stretched, so d ln m/d ln V is 0.03.", "The remaining notes are on the crystal's structure and ground state.", "Spin–orbit coupling takes the ground state's density of states at the Fermi level from 0.70 to 0.87 per eV per atom. So large a change may come from a sharp peak, and is then unreliable."]}, "run_times": {"this_property": ["r²SCAN relaxation in a fixed cell, 7 runs (24 atoms, 160 k-points, spin-polarised): from 67 s (1 step) to 5.4 min (3 steps) on 16 vCPUs, summing to 23 min."]}}